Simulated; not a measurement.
{"formula": "ThOSe", "space_group": "P4/nmm", "property": "point defect", "of": {"defect": "Nb on Th's site"}, "method": {"name": "HSE06 supercell at one k-point, with the atoms held where r²SCAN left them after a search in PBEsol, and corrected for its size", "program": "VASP 6.6.1, with our DFT code for the band gap and the permittivities, and pydefect 0.10.1 for the correction"}, "notes": ["Charges from +1 to −3 were calculated, in a supercell of 48 atoms whose images lie 10.7 Å apart. There, at one mean-value k-point, away from Γ, VASP relaxed 20 defect structures with PBEsol, and then, with r²SCAN, the best at each charge that the defect held. A relaxation stops, often at its first step in the second functional, once it is predicted to gain under 4 meV more in the first or 8 meV in the second, and that gain is counted. One that runs out of steps may have up to 50 meV left. The size correction (after Kumagai and Oba) uses a static permittivity of 22 to 26 by axis.", "Where Nb has a partly filled d or f shell, its levels are less sure, since its structures and spins come from semilocal functionals, and a hybrid too can misplace such a shell. Much of the conduction-band bottom lies on Th, whose 5f levels r²SCAN misplaces, so the defect's levels are less sure than usual.", "Each charge's spin was chosen at a k-point that splits degenerate levels, and in PBEsol unless another came close there, so a higher one may be the true one. Only the nearest neighbours are listed, so longer bonds may be left out.", "The remaining notes are on the crystal's structure and ground state.", "The gap in r²SCAN is typically 20 to 30% too narrow, by our tests.", "With spin–orbit coupling a gap in r²SCAN is usually too narrow, so it needn't be nearer the real one than the gap without."], "values": {"host_band_gap_eV": 1.61, "stable_charges": [1, 0, -1], "transition_levels": [{"charges": "+1/0", "above_valence_band_eV": 0.4, "below_conduction_band_eV": 1.21}, {"charges": "0/-1", "above_valence_band_eV": 1.14, "below_conduction_band_eV": 0.47}]}, "structure": {"origin_choice": 2, "cell": {"a": 4.038, "c": 7.071}, "sites": [["Th", "2c", 0.25, 0.25, 0.1876], ["O", "2a", 0.75, 0.25, 0], ["Se", "2c", 0.25, 0.25, 0.6384]], "relaxed_in": "r²SCAN", "starting_structure": "a measured one from the Crystallography Open Database"}, "ground_state": {"method": "r²SCAN", "program": "our DFT code", "energy_above_hull_meV_per_atom": 0, "magnetic_order": "none"}, "notes_on_the_results": {"notes": ["VASP then ran HSE06 on three of the defect's structures and on the perfect cell, with the atoms held. Those are the states that were stable in r²SCAN or might become so, with any other spin that lay lowest in PBEsol but that neither of the two could hold, and the hybrid hasn't tested any other charge. The valence-band top is the perfect cell's highest level, moved by r²SCAN's step from its k-point to the true top, and the gap of 1.6 eV is HSE06's by our DFT code. These values leave out spin–orbit coupling, which narrows the ground state's gap by 0.20 eV.", "As the Fermi level rises through the gap, the defect's charge goes from +1 to 0, then −1. (+1/0) lies 0.40 eV above the valence-band top and 1.21 eV below the conduction-band bottom. (0/−1) lies 1.14 eV above the valence-band top and 0.47 eV below the conduction-band bottom.", "Counting from the valence-band top, the study from r²SCAN's energies, in the same gap, has (+1/0) at 0.55 eV; (0/−1) at 1.25 eV.", "At a charge of +1, it has 4 O at 2.29 to 2.32 Å and 5 Se at 2.89 to 3.02 Å, where Th had 4 O at 2.42 Å and 5 Se at 3.11 to 3.19 Å. At a charge of 0, with one unpaired electron and 89% of the atoms' spin on one Nb, it has 4 O at 2.21 Å and 4 Se at 3.01 Å, where Th had 4 O at 2.42 Å and 5 Se at 3.11 to 3.19 Å (of which 1 Se is now 3.62 Å away), and lies 0.3 Å off the site. At a charge of −1, with two unpaired electrons and 91% of the atoms' spin on one Nb, it has 2 O at 2.27 Å and 4 Se at 2.61 to 2.89 Å, where Th had 4 O at 2.42 Å and 5 Se at 3.11 to 3.19 Å (of which 2 O are now 3.12 Å away and 1 Se is now 3.52 Å away), and lies 0.6 Å off the site."], "on_the_method": {"known_error": "Twenty donors' levels were 0.13 eV from measured ones on average, but the eight deeper than 0.1 eV were 0.3 off and the worst 1.2."}}, "run_times": {"this_property": ["Our DFT code, r²SCAN single point (6 atoms, 72 k-points): 6 s on 4 vCPUs (AMD EPYC).", "Our DFT code, HSE06 single point (6 atoms, 128 k-points): 35 s on 16 vCPUs (AMD EPYC).", "Our DFT code, r²SCAN single point with band energies (6 atoms, 144 k-points, bands at 4 k-points): 7 s on 4 vCPUs (AMD EPYC).", "Our DFT code, r²SCAN DFPT Γ-point phonons, permittivity and Born charges with their ground state (6 atoms, 192 k-points, further k-points of its own for the field's response): 34 s on 16 vCPUs (AMD EPYC).", "pydefect, finite-size charge corrections, 23 runs: 2 to 3 s each on 4 vCPUs, summing to 51 s.", "Its runs, timed or not, include those on the perfect crystal, and the semilocal search for the defect's structures."]}}